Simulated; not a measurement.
{"formula": "SrSiO3", "space_group": "C2/c", "property": "barrier to an ion's migration", "of": {"ion": "Sr", "charge": 2, "mechanism": "vacancy", "path": "the easiest that leads in all three directions"}, "method": {"name": "r²SCAN in a supercell, on paths from nudged elastic bands in the learned potential PET-MAD", "program": "The DFT code, with UPET 0.3.1 and ASE 3.30 for the paths", "known_error": "For doubly charged ions in crystals without moments we have compared only four barriers with measurements, which plain r²SCAN missed by 0.1 to 0.3 eV, three of them too low; the highest of those barriers is about 2.7 eV."}, "notes": ["The barrier is the least energy, above the lowest form of one isolated vacancy, at which the hops that were found join into one network in three directions. The energy to make the vacancy, its binding to other defects, and zero-point motion are left out.", "The supercell has 90 atoms and repeats every 10.9 Å, with the crystal's lattice held. The vacancy is made by removing Sr²⁺, against a uniform background charge, so no polaron goes with it.", "The potential's own figures and the size corrections come from structures that the learned potential PET-MAD relaxed and DFT didn't. The potential was trained on r²SCAN, and has no notion of charge.", "Each energy has its own size correction, for the strain between the defect and its periodic copies, which the potential finds in a cell of 270 atoms. By a sum over point charges, the charge's interaction with its copies makes the barrier too high by about 1.2 eV divided by the static permittivity, which wasn't calculated.", "An element's sites are numbered in the order in which the structure lists them.", "The search follows a limited number of forms and hops, and can miss a lower path.", "Fixed settings of the search for hops, unless a run says otherwise: BFGS relaxes the defect's forms to 0.015 eV/Å or for 150 steps, whichever comes first. Each hop is first relaxed halfway along, in up to 5 of the roomiest ways past the atoms in between. Only hops that may bear on a barrier, and a few more, get a band, by one of those ways. Another way gets one only if its middle lies below that band's top, so a lower way can be missed. A band starts with 5 to 9 images between its ends, and has springs of 1 eV/Å² and the improved tangent. FIRE moves it to 0.3 eV/Å or for 25 steps, and then, with its top image climbing and looser limits for the others, to 0.04 eV/Å or for 80 steps. A band that passes a resting place is split there. A top image that hasn't settled is then moved on its own, by BFGS. A hop is given up if its ends relax to other places, if over 0.12 eV/Å is left on its top image, or if an atom jumps over 2.2 Å between images. In a larger cell BFGS relaxes each form and saddle to 0.01 eV/Å or for 110 steps, with a saddle kept from moving along its band. Any band still running 120 minutes into the search is stopped, and so is any relaxation at 180 minutes.", "Fixed settings of DFT's correction of a hop: it takes up to 10 quasi-Newton steps, which start from the potential's force constants and move no atom over 0.2 Å. They end once the next is predicted to change the energy by under 0.02 eV, or 0.06 after the last that is allowed, and that change is added. A saddle whose first forces reach 0.15 eV/Å (rms) is also tested by a step off it, if any step is left.", "The remaining notes are on the crystal's structure and ground state.", "The gap in r²SCAN is typically 20 to 30% too narrow, by our tests."], "caution": "Some of these results are doubtful; see the notes after them.", "structure": {"cell": {"a": 12.346, "b": 7.152, "c": 10.892, "beta": 111.61}, "sites": [["Sr", "4c", 0.25, 0.25, 0], ["Sr", "8f", 0.0869, 0.2404, 0.4991], ["Si", "4e", 0, 0.8316, 0.25], ["Si", "8f", 0.1239, 0.4579, 0.2463], ["O", "4e", 0, 0.3686, 0.25], ["O", "8f", 0.0472, 0.0654, 0.8892], ["O", "8f", 0.1067, 0.3105, 0.7482], ["O", "8f", 0.127, 0.4079, 0.105], ["O", "8f", 0.2224, 0.4059, 0.3846]], "relaxed_in": "r²SCAN", "starting_structure": "a measured one from the Crystallography Open Database"}, "values": {"barrier_in_all_three_directions_eV": 3.31, "hops_calculated_in_DFT": [{"between": "Sr1 and Sr2", "length_Å": 5.07, "saddle_above_the_lowest_form_eV": 3.31}, {"between": "Sr2 and Sr2", "length_Å": 5.05, "direction": "in the ac plane", "saddle_above_the_lowest_form_eV": 3.37}], "energy_above_the_lowest_form_eV": {"Sr1": 0.0, "Sr2": 0.05}, "neighbours_of_the_moving_ion": {"at_the_limiting_saddle": "5 O at 2.45 to 2.69 Å and 2 Si at 2.76 to 2.81 Å", "nearest_other_atom_there": "O at 2.94 Å", "nearest_O_there_had_they_not_moved": "2.32 to 3.10 Å", "nearest_O_when_it_is_on_its_lattice_site": "8 at 2.45 to 2.74 Å"}, "size_correction_in_the_barrier_eV": -0.01, "by_the_learned_potential_alone": {"barrier_in_all_three_directions_eV": 3.25, "energies_along_the_limiting_hop_without_size_correction_eV": [0.0, 0.72, 2.23, 2.84, 3.1, 3.21, 3.26, 3.02, 2.1, 0.62, 0.04], "limiting_hop_bows_by_Å": 1.9}}, "ground_state": {"method": "r²SCAN", "program": "dft", "energy_above_hull_meV_per_atom": 0, "magnetic_order": "none"}, "notes_on_the_results": {"notes": ["As the potential relaxes it, without DFT, the vacancy is lowest at Sr1. It is 0.02 eV higher at Sr2.", "The path also needs 2 other kinds of hop, with lower saddles, which this calculation left to the potential.", "On the potential's vacancy and saddle, r²SCAN found forces of 0.12 eV/Å (rms). Relaxing them in r²SCAN moved atoms by up to 0.08 Å. That took 1 step for the vacancy and 1 step for the saddle.", "Of 8 candidate hops, the potential has a finished band for each. With no correction for the cell's size, it has the limiting hop's top at 3.26 eV. The lowest hops that this calculation left to the potential are one from Sr1 to Sr2, of 4.04 Å in the ab plane, with its top at 1.47 eV; one from Sr2 to Sr2, of 4.02 Å along a, at 1.62 eV; one from Sr2 to Sr2, of 4.06 Å, at 1.66 eV.", "The easiest path, which crosses the crystal along b, takes 1.58 eV, by a calculation that rests partly on structures which only the potential relaxed.", "The potential's own barrier is rough, as any over 3 eV is, since a potential learns few cells that are so squeezed.", "In the supercell the potential has 1.62 eV for the saddle that limits its own easiest path, and on the same structures, with no atom moved, a second potential, PET-OMat, has 1.58 eV."]}, "run_times": {"this_property": ["The learned potential PET-MAD, relaxations and nudged elastic bands for a vacancy's hops, then single points of the smaller cell in PET-OMat (89 atoms, at least 8 paths, minima and saddles relaxed again with 269 atoms): 5.1 min on 16 vCPUs (AMD EPYC).", "The learned potential PET-MAD, finite-difference Hessian to precondition DFT's steps, 4 runs (89 atoms): 66 to 97 s each on 4 vCPUs, summing to 5.4 min.", "r²SCAN single point, 8 runs (89 atoms, 1 k-point, charged cell): 20 to 29 s each on 4 vCPUs (AMD EPYC), summing to 3.2 min.", "Together these used 1.9 vCPU-hours."]}}